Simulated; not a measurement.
{"material": "amorphous Ta₂Ti₂O₉ on GaN", "family": "amorphous insulators on GaN and silicon carbide", "design": {"channel": "GaN", "host": "Ta", "guest": "Ti", "share": 0.5, "nitrogen": 0}, "what": "one periodic stack of amorphous Ta₂Ti₂O₉ and GaN(0001), with two interfaces", "formula": "Ga120Ta16Ti16H18N120O81", "method": "Quenched from the melt with the learned potential PET-MAD, and partly relaxed in r²SCAN with the channel's inner planes held. The barriers use this stack's line-up, HSE06 edges for the channel, and dielectric-dependent PBE0 edges for the vibrating glass. The channel is two mirrored halves, whose backs are capped with hydrogen and face each other across a gap.", "check_against_measurements": {"summary": "Barriers for holes were compared with 18 photoemission values from three groups, mostly of simple oxides on GaN. A change of insulator within one group's values was 0.63 eV off, against 1.03 eV for predicting no change, but among the metal oxides alone it was hardly better than predicting no change. Barriers for electrons failed the same check (1.6 eV off, no better than no change), and oxynitrides, the interface's own dipole and the other properties are unchecked.", "properties": {"barrier for holes": {"bar": "missed, with an error in a change of 0.63 eV, where 0.5 was allowed and predicting no change gives 1.03", "least_change_taken_as_resolved": "0.65 eV"}}, "failed": {"barrier for electrons": "an error in a change of 1.63 eV, against a bar of 0.50 and 1.60 for predicting no change"}}, "caveats": ["The hybrid's gaps of these glasses can miss those of real films by about 2 eV either way. Silica's is 9.9 eV against a measured 8.9 (Afanas'ev and Stesmans, 2000), and MgO's barriers on GaN are 2.3 eV for holes and 0.1 for electrons, against a measured 1.2 and 2.8 (Supardan and colleagues, 2019)."], "caution": "Some of these results are doubtful; see the notes after them.", "against_photoemission": "This very pair wasn't compared. In the check's Ta₂O₅ on GaN, the insulator's conduction edge over the channel's valence edge is 0.78 eV above one group's measured value, and the barrier for holes is 0.44 eV above one group's measured value. In the check's TiO₂ on GaN, the insulator's conduction edge over the channel's valence edge is 0.53 eV above one group's measured value, and the barrier for holes is 0.34 eV above one group's measured value. This design may miss by another amount.", "quench_ps": 13.8, "barriers_ev": {"electrons": 1.014, "holes": 0.983}, "r2scan_gap_at_one_k_point_ev": 2.168, "largest_force_left_ev_angstrom": 0.075, "structure_from_learned_potential": {"lattice_angstrom": [[9.567, 5.524, 0.0], [-9.567, 5.524, 0.0], [0.0, 0.0, 46.148]], "sites_fractional": [["Ga", 0.0028, 0.5004, 0.61], ["Ga", 0.1654, 0.8281, 0.6079], ["Ga", 0.0025, 0.9998, 0.6076], ["Ga", 0.1614, 0.3291, 0.6091], ["Ga", 0.3322, 0.6689, 0.6043], ["Ga", 0.3342, 0.1695, 0.6073], ["Ga", 0.4998, 0.5046, 0.6095], ["Ga", 0.6668, 0.8385, 0.6053], ["Ga", 0.501, 0.0038, 0.6075], ["Ga", 0.6686, 0.3363, 0.6083], ["Ga", 0.8353, 0.6705, 0.6085], ["Ga", 0.8311, 0.1693, 0.6095], ["N", 0.1635, 0.6638, 0.5929], ["N", 0.3306, 0.9993, 0.5948], ["N", 0.1662, 0.1678, 0.5935], ["N", 0.3297, 0.4967, 0.5949], ["N", 0.4986, 0.8373, 0.5922], ["N", 0.5023, 0.3392, 0.595], ["N", 0.667, 0.6688, 0.5943], ["N", 0.8371, 0.0053, 0.5949], ["N", 0.6682, 0.1696, 0.5934], ["N", 0.8372, 0.5035, 0.5954], ["N", 0.0022, 0.8344, 0.5934], ["N", 0.9979, 0.3329, 0.5947], ["Ga", 0.1651, 0.6659, 0.5512], ["Ga", 0.3327, 0.9995, 0.5521], ["Ga", 0.1664, 0.167, 0.5517], ["Ga", 0.3326, 0.4983, 0.5521], ["Ga", 0.4998, 0.8345, 0.5507], ["Ga", 0.5008, 0.3345, 0.5522], ["Ga", 0.6669, 0.6663, 0.5519], ["Ga", 0.8348, 0.0019, 0.552], ["Ga", 0.6674, 0.1672, 0.5518], ["Ga", 0.8346, 0.5006, 0.5526], ["Ga", 0.0004, 0.8334, 0.5517], ["Ga", 0.9997, 0.3335, 0.5524], ["N", 0.0, 0.5, 0.5378], ["N", 0.1667, 0.8333, 0.5378], ["N", 0.0, 0.0, 0.5378], ["N", 0.1667, 0.3333, 0.5378], ["N", 0.3333, 0.6667, 0.5378], ["N", 0.3333, 0.1667, 0.5378], ["N", 0.5, 0.5, 0.5378], ["N", 0.6667, 0.8333, 0.5378], ["N", 0.5, 0.0, 0.5378], ["N", 0.6667, 0.3333, 0.5378], ["N", 0.8333, 0.6667, 0.5378], ["N", 0.8333, 0.1667, 0.5378], ["Ga", 0.0, 0.5, 0.4954], ["Ga", 0.1667, 0.8333, 0.4954], ["Ga", 0.0, 0.0, 0.4954], ["Ga", 0.1667, 0.3333, 0.4954], ["Ga", 0.3333, 0.6667, 0.4954], ["Ga", 0.3333, 0.1667, 0.4954], ["Ga", 0.5, 0.5, 0.4954], ["Ga", 0.6667, 0.8333, 0.4954], ["Ga", 0.5, 0.0, 0.4954], ["Ga", 0.6667, 0.3333, 0.4954], ["Ga", 0.8333, 0.6667, 0.4954], ["Ga", 0.8333, 0.1667, 0.4954], ["N", 0.1667, 0.6667, 0.4816], ["N", 0.3333, 1.0, 0.4816], ["N", 0.1667, 0.1667, 0.4816], ["N", 0.3333, 0.5, 0.4816], ["N", 0.5, 0.8333, 0.4816], ["N", 0.5, 0.3333, 0.4816], ["N", 0.6667, 0.6667, 0.4816], ["N", 0.8333, 1.0, 0.4816], ["N", 0.6667, 0.1667, 0.4816], ["N", 0.8333, 0.5, 0.4816], ["N", 0.0, 0.8333, 0.4816], ["N", 1.0, 0.3333, 0.4816], ["Ga", 0.1667, 0.6667, 0.4392], ["Ga", 0.3333, 1.0, 0.4392], ["Ga", 0.1667, 0.1667, 0.4392], ["Ga", 0.3333, 0.5, 0.4392], ["Ga", 0.5, 0.8333, 0.4392], ["Ga", 0.5, 0.3333, 0.4392], ["Ga", 0.6667, 0.6667, 0.4392], ["Ga", 0.8333, 1.0, 0.4392], ["Ga", 0.6667, 0.1667, 0.4392], ["Ga", 0.8333, 0.5, 0.4392], ["Ga", 0.0, 0.8333, 0.4392], ["Ga", 1.0, 0.3333, 0.4392], ["N", 0.0, 0.5, 0.4253], ["N", 0.1667, 0.8333, 0.4253], ["N", 0.0, 0.0, 0.4253], ["N", 0.1667, 0.3333, 0.4253], ["N", 0.3333, 0.6667, 0.4253], ["N", 0.3333, 0.1667, 0.4253], ["N", 0.5, 0.5, 0.4253], ["N", 0.6667, 0.8333, 0.4253], ["N", 0.5, 0.0, 0.4253], ["N", 0.6667, 0.3333, 0.4253], ["N", 0.8333, 0.6667, 0.4253], ["N", 0.8333, 0.1667, 0.4253], ["Ga", 0.0, 0.5, 0.3829], ["Ga", 0.1667, 0.8333, 0.3829], ["Ga", 0.0, 0.0, 0.3829], ["Ga", 0.1667, 0.3333, 0.3829], ["Ga", 0.3333, 0.6667, 0.3829], ["Ga", 0.3333, 0.1667, 0.3829], ["Ga", 0.5, 0.5, 0.3829], ["Ga", 0.6667, 0.8333, 0.3829], ["Ga", 0.5, 0.0, 0.3829], ["Ga", 0.6667, 0.3333, 0.3829], ["Ga", 0.8333, 0.6667, 0.3829], ["Ga", 0.8333, 0.1667, 0.3829], ["N", 0.1667, 0.6667, 0.369], ["N", 0.3333, 1.0, 0.369], ["N", 0.1667, 0.1667, 0.369], ["N", 0.3333, 0.5, 0.369], ["N", 0.5, 0.8333, 0.369], ["N", 0.5, 0.3333, 0.369], ["N", 0.6667, 0.6667, 0.369], ["N", 0.8333, 1.0, 0.369], ["N", 0.6667, 0.1667, 0.369], ["N", 0.8333, 0.5, 0.369], ["N", 0.0, 0.8333, 0.369], ["N", 1.0, 0.3333, 0.369], ["H", 0.3333, 1.0, 0.3469], ["H", 0.1667, 0.1667, 0.3469], ["H", 0.3333, 0.5, 0.3469], ["H", 0.5, 0.8333, 0.3469], ["H", 0.6667, 0.6667, 0.3469], ["H", 0.6667, 0.1667, 0.3469], ["H", 0.8333, 0.5, 0.3469], ["H", 0.0, 0.8333, 0.3469], ["H", 1.0, 0.3333, 0.3469], ["Ga", 0.9991, 0.5046, 0.9997], ["Ga", 0.1718, 0.8366, 0.0025], ["Ga", 0.0009, 0.0061, 0.0038], ["Ga", 0.1663, 0.3368, 0.9992], ["Ga", 0.3362, 0.6706, 0.0019], ["Ga", 0.3281, 0.1626, 0.0], ["Ga", 0.5016, 0.5033, 0.9999], ["Ga", 0.6693, 0.8349, 0.9998], ["Ga", 0.5024, 0.0049, 0.9999], ["Ga", 0.6648, 0.3359, 0.0015], ["Ga", 0.8361, 0.6713, 0.9993], ["Ga", 0.831, 0.169, 0.0], ["N", 0.1676, 0.6661, 0.015], ["N", 0.3366, 0.0033, 0.0151], ["N", 0.168, 0.1729, 0.0145], ["N", 0.3344, 0.5015, 0.0136], ["N", 0.5051, 0.8391, 0.0142], ["N", 0.4945, 0.3329, 0.0133], ["N", 0.6689, 0.668, 0.014], ["N", 0.83, 0.0029, 0.0148], ["N", 0.6662, 0.1706, 0.0147], ["N", 0.8316, 0.5037, 0.0139], ["N", 0.003, 0.8372, 0.0143], ["N", 0.999, 0.3367, 0.0128], ["Ga", 0.1667, 0.666, 0.0568], ["Ga", 0.3345, 0.0008, 0.0567], ["Ga", 0.1678, 0.1684, 0.0566], ["Ga", 0.3335, 0.4998, 0.0561], ["Ga", 0.5014, 0.8348, 0.0563], ["Ga", 0.499, 0.3332, 0.056], ["Ga", 0.6672, 0.6669, 0.0562], ["Ga", 0.8318, 0.0003, 0.0567], ["Ga", 0.6665, 0.1668, 0.0565], ["Ga", 0.8333, 0.5007, 0.0562], ["Ga", 0.0001, 0.8331, 0.0566], ["Ga", 1.0, 0.3338, 0.0556], ["N", 0.0, 0.5, 0.0701], ["N", 0.1667, 0.8333, 0.0701], ["N", 0.0, 0.0, 0.0701], ["N", 0.1667, 0.3333, 0.0701], ["N", 0.3333, 0.6667, 0.0701], ["N", 0.3333, 0.1667, 0.0701], ["N", 0.5, 0.5, 0.0701], ["N", 0.6667, 0.8333, 0.0701], ["N", 0.5, 0.0, 0.0701], ["N", 0.6667, 0.3333, 0.0701], ["N", 0.8333, 0.6667, 0.0701], ["N", 0.8333, 0.1667, 0.0701], ["Ga", 0.0, 0.5, 0.1126], ["Ga", 0.1667, 0.8333, 0.1126], ["Ga", 0.0, 0.0, 0.1126], ["Ga", 0.1667, 0.3333, 0.1126], ["Ga", 0.3333, 0.6667, 0.1126], ["Ga", 0.3333, 0.1667, 0.1126], ["Ga", 0.5, 0.5, 0.1126], ["Ga", 0.6667, 0.8333, 0.1126], ["Ga", 0.5, 0.0, 0.1126], ["Ga", 0.6667, 0.3333, 0.1126], ["Ga", 0.8333, 0.6667, 0.1126], ["Ga", 0.8333, 0.1667, 0.1126], ["N", 0.1667, 0.6667, 0.1264], ["N", 0.3333, 1.0, 0.1264], ["N", 0.1667, 0.1667, 0.1264], ["N", 0.3333, 0.5, 0.1264], ["N", 0.5, 0.8333, 0.1264], ["N", 0.5, 0.3333, 0.1264], ["N", 0.6667, 0.6667, 0.1264], ["N", 0.8333, 1.0, 0.1264], ["N", 0.6667, 0.1667, 0.1264], ["N", 0.8333, 0.5, 0.1264], ["N", 0.0, 0.8333, 0.1264], ["N", 1.0, 0.3333, 0.1264], ["Ga", 0.1667, 0.6667, 0.1688], ["Ga", 0.3333, 1.0, 0.1688], ["Ga", 0.1667, 0.1667, 0.1688], ["Ga", 0.3333, 0.5, 0.1688], ["Ga", 0.5, 0.8333, 0.1688], ["Ga", 0.5, 0.3333, 0.1688], ["Ga", 0.6667, 0.6667, 0.1688], ["Ga", 0.8333, 1.0, 0.1688], ["Ga", 0.6667, 0.1667, 0.1688], ["Ga", 0.8333, 0.5, 0.1688], ["Ga", 0.0, 0.8333, 0.1688], ["Ga", 1.0, 0.3333, 0.1688], ["N", 0.0, 0.5, 0.1827], ["N", 0.1667, 0.8333, 0.1827], ["N", 0.0, 0.0, 0.1827], ["N", 0.1667, 0.3333, 0.1827], ["N", 0.3333, 0.6667, 0.1827], ["N", 0.3333, 0.1667, 0.1827], ["N", 0.5, 0.5, 0.1827], ["N", 0.6667, 0.8333, 0.1827], ["N", 0.5, 0.0, 0.1827], ["N", 0.6667, 0.3333, 0.1827], ["N", 0.8333, 0.6667, 0.1827], ["N", 0.8333, 0.1667, 0.1827], ["Ga", 0.0, 0.5, 0.2251], ["Ga", 0.1667, 0.8333, 0.2251], ["Ga", 0.0, 0.0, 0.2251], ["Ga", 0.1667, 0.3333, 0.2251], ["Ga", 0.3333, 0.6667, 0.2251], ["Ga", 0.3333, 0.1667, 0.2251], ["Ga", 0.5, 0.5, 0.2251], ["Ga", 0.6667, 0.8333, 0.2251], ["Ga", 0.5, 0.0, 0.2251], ["Ga", 0.6667, 0.3333, 0.2251], ["Ga", 0.8333, 0.6667, 0.2251], ["Ga", 0.8333, 0.1667, 0.2251], ["N", 0.1667, 0.6667, 0.239], ["N", 0.3333, 1.0, 0.239], ["N", 0.1667, 0.1667, 0.239], ["N", 0.3333, 0.5, 0.239], ["N", 0.5, 0.8333, 0.239], ["N", 0.5, 0.3333, 0.239], ["N", 0.6667, 0.6667, 0.239], ["N", 0.8333, 1.0, 0.239], ["N", 0.6667, 0.1667, 0.239], ["N", 0.8333, 0.5, 0.239], ["N", 0.0, 0.8333, 0.239], ["N", 1.0, 0.3333, 0.239], ["H", 0.3333, 1.0, 0.2611], ["H", 0.1667, 0.1667, 0.2611], ["H", 0.3333, 0.5, 0.2611], ["H", 0.5, 0.8333, 0.2611], ["H", 0.6667, 0.6667, 0.2611], ["H", 0.6667, 0.1667, 0.2611], ["H", 0.8333, 0.5, 0.2611], ["H", 0.0, 0.8333, 0.2611], ["H", 1.0, 0.3333, 0.2611], ["O", 0.1627, 0.3462, 0.9594], ["O", 0.9278, 0.6226, 0.9018], ["O", 0.5192, 0.0481, 0.646], ["O", 0.6252, 0.2749, 0.8638], ["Ti", 0.265, 0.1034, 0.9236], ["O", 0.6525, 0.7739, 0.6967], ["O", 0.9256, 0.4264, 0.8612], ["O", 0.9043, 0.0819, 0.7979], ["Ti", 0.5457, 0.3907, 0.9338], ["Ti", 0.1842, 0.15, 0.6697], ["Ti", 0.8945, 0.9933, 0.8308], ["O", 0.7628, 0.998, 0.8561], ["O", 0.3706, 0.6892, 0.695], ["Ta", 0.4114, 0.5935, 0.8745], ["Ta", 0.1935, 0.6477, 0.6759], ["O", 0.3604, 0.3115, 0.9229], ["O", 0.8214, 0.2788, 0.7002], ["O", 0.6494, 0.4816, 0.9046], ["O", 0.8725, 0.3499, 0.7626], ["O", 0.0557, 0.8857, 0.925], ["O", 0.7777, 0.2136, 0.8137], ["O", 0.9719, 0.0224, 0.9649], ["O", 0.5038, 0.2076, 0.8044], ["O", 0.0553, 0.3598, 0.9004], ["Ta", 0.0779, 0.3958, 0.858], ["O", 0.4854, 0.0152, 0.8494], ["O", 0.5758, 0.0114, 0.698], ["O", 0.5032, 0.205, 0.9188], ["O", 0.1967, 0.6975, 0.919], ["O", 0.5019, 0.0164, 0.9597], ["O", 0.5935, 0.7022, 0.9014], ["O", 0.076, 0.2745, 0.7594], ["Ti", 0.6722, 0.6149, 0.8265], ["O", 0.8601, 0.7055, 0.6474], ["O", 0.8037, 0.5039, 0.7296], ["O", 0.4979, 0.5536, 0.6489], ["O", 0.9891, 0.5457, 0.9616], ["O", 0.3769, 0.699, 0.9628], ["O", 0.1207, 0.2849, 0.6491], ["Ta", 0.5972, 0.7083, 0.7334], ["O", 0.7794, 0.802, 0.8242], ["O", 0.0414, 0.4908, 0.6496], ["Ta", 0.6476, 0.9072, 0.8877], ["Ta", 0.2097, 0.1894, 0.8495], ["O", 0.5765, 0.5083, 0.795], ["O", 0.7967, 0.1764, 0.961], ["O", 0.4928, 0.7842, 0.8636], ["Ti", 0.4566, 0.0913, 0.8838], ["O", 0.3352, 0.2965, 0.7553], ["O", 0.3215, 0.1391, 0.8743], ["O", 0.0668, 0.3996, 0.8147], ["Ti", 0.8816, 0.6874, 0.7364], ["O", 0.6437, 0.3285, 0.9614], ["O", 0.2821, 0.1145, 0.9615], ["Ta", 0.8909, 0.8823, 0.939], ["O", 0.3487, 0.5369, 0.9153], ["O", 0.636, 0.8583, 0.6437], ["O", 0.2389, 0.5755, 0.8599], ["Ta", 0.9929, 0.3084, 0.6772], ["O", 0.1143, 0.0352, 0.7429], ["Ta", 0.7964, 0.4661, 0.881], ["Ti", 0.5125, 0.9719, 0.7336], ["O", 0.1976, 0.8253, 0.9635], ["O", 0.0343, 0.2031, 0.8502], ["O", 0.0478, 0.769, 0.7534], ["O", 0.636, 0.1278, 0.751], ["O", 0.1418, 0.7795, 0.6476], ["O", 0.6774, 0.3342, 0.6477], ["Ti", 0.3509, 0.8417, 0.9383], ["O", 0.3081, 0.267, 0.8166], ["O", 0.0668, 0.006, 0.8395], ["O", 0.786, 0.3383, 0.9126], ["O", 0.1223, 0.1417, 0.9128], ["O", 0.2964, 0.2591, 0.7029], ["O", 0.3304, 0.9643, 0.9102], ["Ti", 0.4709, 0.3347, 0.7218], ["O", 0.3402, 0.6914, 0.6441], ["O", 0.5701, 0.2606, 0.7016], ["O", 0.5181, 0.5544, 0.8493], ["O", 0.2629, 0.368, 0.8719], ["Ta", 0.95, 0.2704, 0.7873], ["O", 0.4958, 0.8332, 0.9209], ["Ti", 0.7388, 0.3151, 0.7353], ["O", 0.5712, 0.3277, 0.7541], ["Ta", 0.6118, 0.1775, 0.8295], ["O", 0.1128, 0.4743, 0.6979], ["O", 0.5101, 0.5181, 0.7239], ["O", 0.522, 0.5205, 0.9591], ["Ta", 0.6458, 0.183, 0.6715], ["O", 0.0379, 0.1915, 0.6998], ["Ta", 0.5104, 0.7109, 0.6657], ["Ti", 0.1647, 0.9046, 0.726], ["O", 0.8121, 0.9376, 0.9095], ["O", 0.9333, 0.7871, 0.7037], ["Ta", 0.1907, 0.337, 0.9202], ["O", 0.324, 0.1953, 0.6463], ["O", 0.684, 0.8084, 0.9595], ["O", 0.7533, 0.7364, 0.7531], ["O", 0.7672, 0.5498, 0.8471], ["Ta", 0.0415, 0.6932, 0.9357], ["Ti", 0.1549, 0.2039, 0.7343], ["Ti", 0.5117, 0.6827, 0.939], ["O", 0.8686, 0.7122, 0.9592], ["Ta", 0.6705, 0.1886, 0.9363], ["O", 0.5254, 0.8151, 0.7491], ["Ti", 0.0138, 0.8265, 0.6667], ["Ti", 0.4569, 0.3284, 0.7853], ["O", 0.1482, 0.7463, 0.7011], ["O", 0.3406, 0.9648, 0.7372], ["O", 0.1718, 0.9942, 0.689], ["O", 0.6264, 0.0664, 0.9012], ["O", 0.8244, 0.192, 0.6505], ["O", 0.0292, 0.9909, 0.6476]]}, "structure_after_r2scan": {"lattice_angstrom": [[9.567, 5.524, 0.0], [-9.567, 5.524, 0.0], [0.0, 0.0, 46.148]], "sites_fractional": [["Ga", 0.0032, 0.4988, 0.6095], ["Ga", 0.1658, 0.8272, 0.6074], ["Ga", 0.0032, 0.9977, 0.6078], ["Ga", 0.1608, 0.3269, 0.6089], ["Ga", 0.332, 0.6671, 0.6039], ["Ga", 0.334, 0.1687, 0.6072], ["Ga", 0.4996, 0.5036, 0.6095], ["Ga", 0.6664, 0.8369, 0.6056], ["Ga", 0.501, 0.003, 0.6074], ["Ga", 0.6688, 0.3351, 0.6083], ["Ga", 0.8362, 0.669, 0.6085], ["Ga", 0.8313, 0.1683, 0.6092], ["N", 0.1639, 0.6625, 0.5925], ["N", 0.3312, 0.9991, 0.5946], ["N", 0.1659, 0.166, 0.5934], ["N", 0.3296, 0.495, 0.5947], ["N", 0.499, 0.8365, 0.5923], ["N", 0.5025, 0.3383, 0.595], ["N", 0.6676, 0.6679, 0.5945], ["N", 0.8372, 0.0036, 0.5952], ["N", 0.6685, 0.1687, 0.5933], ["N", 0.8374, 0.502, 0.5953], ["N", 0.0023, 0.8329, 0.5932], ["N", 0.9981, 0.3315, 0.5944], ["Ga", 0.1652, 0.6658, 0.5511], ["Ga", 0.3328, 0.9996, 0.5521], ["Ga", 0.1663, 0.1667, 0.5517], ["Ga", 0.3325, 0.4979, 0.552], ["Ga", 0.5, 0.8346, 0.5508], ["Ga", 0.5008, 0.3345, 0.5523], ["Ga", 0.667, 0.6663, 0.5521], ["Ga", 0.8348, 0.0017, 0.5522], ["Ga", 0.6674, 0.1672, 0.5517], ["Ga", 0.8345, 0.5005, 0.5526], ["Ga", 0.0003, 0.8333, 0.5516], ["Ga", 0.9997, 0.3333, 0.5523], ["N", 0.0, 0.5, 0.5378], ["N", 0.1667, 0.8333, 0.5378], ["N", 0.0, 0.0, 0.5378], ["N", 0.1667, 0.3333, 0.5378], ["N", 0.3333, 0.6667, 0.5378], ["N", 0.3333, 0.1667, 0.5378], ["N", 0.5, 0.5, 0.5378], ["N", 0.6667, 0.8333, 0.5378], ["N", 0.5, 0.0, 0.5378], ["N", 0.6667, 0.3333, 0.5378], ["N", 0.8333, 0.6667, 0.5378], ["N", 0.8333, 0.1667, 0.5378], ["Ga", 0.0, 0.5, 0.4954], ["Ga", 0.1667, 0.8333, 0.4954], ["Ga", 0.0, 0.0, 0.4954], ["Ga", 0.1667, 0.3333, 0.4954], ["Ga", 0.3333, 0.6667, 0.4954], ["Ga", 0.3333, 0.1667, 0.4954], ["Ga", 0.5, 0.5, 0.4954], ["Ga", 0.6667, 0.8333, 0.4954], ["Ga", 0.5, 0.0, 0.4954], ["Ga", 0.6667, 0.3333, 0.4954], ["Ga", 0.8333, 0.6667, 0.4954], ["Ga", 0.8333, 0.1667, 0.4954], ["N", 0.1667, 0.6667, 0.4816], ["N", 0.3333, 1.0, 0.4816], ["N", 0.1667, 0.1667, 0.4816], ["N", 0.3333, 0.5, 0.4816], ["N", 0.5, 0.8333, 0.4816], ["N", 0.5, 0.3333, 0.4816], ["N", 0.6667, 0.6667, 0.4816], ["N", 0.8333, 1.0, 0.4816], ["N", 0.6667, 0.1667, 0.4816], ["N", 0.8333, 0.5, 0.4816], ["N", 0.0, 0.8333, 0.4816], ["N", 1.0, 0.3333, 0.4816], ["Ga", 0.1667, 0.6667, 0.4392], ["Ga", 0.3333, 1.0, 0.4392], ["Ga", 0.1667, 0.1667, 0.4392], ["Ga", 0.3333, 0.5, 0.4392], ["Ga", 0.5, 0.8333, 0.4392], ["Ga", 0.5, 0.3333, 0.4392], ["Ga", 0.6667, 0.6667, 0.4392], ["Ga", 0.8333, 1.0, 0.4392], ["Ga", 0.6667, 0.1667, 0.4392], ["Ga", 0.8333, 0.5, 0.4392], ["Ga", 0.0, 0.8333, 0.4392], ["Ga", 1.0, 0.3333, 0.4392], ["N", 0.0, 0.5, 0.4253], ["N", 0.1667, 0.8333, 0.4253], ["N", 0.0, 0.0, 0.4253], ["N", 0.1667, 0.3333, 0.4253], ["N", 0.3333, 0.6667, 0.4253], ["N", 0.3333, 0.1667, 0.4253], ["N", 0.5, 0.5, 0.4253], ["N", 0.6667, 0.8333, 0.4253], ["N", 0.5, 0.0, 0.4253], ["N", 0.6667, 0.3333, 0.4253], ["N", 0.8333, 0.6667, 0.4253], ["N", 0.8333, 0.1667, 0.4253], ["Ga", 0.0, 0.5, 0.3829], ["Ga", 0.1667, 0.8333, 0.3829], ["Ga", 0.0, 0.0, 0.3829], ["Ga", 0.1667, 0.3333, 0.3829], ["Ga", 0.3333, 0.6667, 0.3829], ["Ga", 0.3333, 0.1667, 0.3829], ["Ga", 0.5, 0.5, 0.3829], ["Ga", 0.6667, 0.8333, 0.3829], ["Ga", 0.5, 0.0, 0.3829], ["Ga", 0.6667, 0.3333, 0.3829], ["Ga", 0.8333, 0.6667, 0.3829], ["Ga", 0.8333, 0.1667, 0.3829], ["N", 0.1667, 0.6667, 0.369], ["N", 0.3333, 1.0, 0.369], ["N", 0.1667, 0.1667, 0.369], ["N", 0.3333, 0.5, 0.369], ["N", 0.5, 0.8333, 0.369], ["N", 0.5, 0.3333, 0.369], ["N", 0.6667, 0.6667, 0.369], ["N", 0.8333, 1.0, 0.369], ["N", 0.6667, 0.1667, 0.369], ["N", 0.8333, 0.5, 0.369], ["N", 0.0, 0.8333, 0.369], ["N", 1.0, 0.3333, 0.369], ["H", 0.3333, 1.0, 0.3469], ["H", 0.1667, 0.1667, 0.3469], ["H", 0.3333, 0.5, 0.3469], ["H", 0.5, 0.8333, 0.3469], ["H", 0.6667, 0.6667, 0.3469], ["H", 0.6667, 0.1667, 0.3469], ["H", 0.8333, 0.5, 0.3469], ["H", 0.0, 0.8333, 0.3469], ["H", 1.0, 0.3333, 0.3469], ["Ga", 0.9985, 0.5014, 0.9995], ["Ga", 0.1713, 0.8334, 0.0019], ["Ga", 0.0005, 0.0031, 0.0031], ["Ga", 0.166, 0.3336, 0.9991], ["Ga", 0.3359, 0.6673, 0.0017], ["Ga", 0.3275, 0.1594, 0.9999], ["Ga", 0.5017, 0.4999, 0.9995], ["Ga", 0.6687, 0.8318, 0.9994], ["Ga", 0.5017, 0.0012, 0.9996], ["Ga", 0.6645, 0.3324, 0.0012], ["Ga", 0.8354, 0.6681, 0.9992], ["Ga", 0.831, 0.1659, 0.9999], ["N", 0.1673, 0.6634, 0.0148], ["N", 0.3361, 0.9999, 0.0148], ["N", 0.1673, 0.1695, 0.0144], ["N", 0.3345, 0.4985, 0.0134], ["N", 0.5049, 0.836, 0.014], ["N", 0.4948, 0.3301, 0.0131], ["N", 0.6685, 0.6654, 0.0138], ["N", 0.8301, 0.9998, 0.0145], ["N", 0.6659, 0.1674, 0.0145], ["N", 0.8311, 0.5007, 0.0137], ["N", 0.0028, 0.8345, 0.014], ["N", 0.999, 0.3339, 0.0128], ["Ga", 0.1666, 0.6658, 0.0566], ["Ga", 0.3344, 0.0003, 0.0566], ["Ga", 0.1675, 0.1679, 0.0565], ["Ga", 0.3335, 0.4994, 0.056], ["Ga", 0.5014, 0.8345, 0.0562], ["Ga", 0.4989, 0.3329, 0.0559], ["Ga", 0.6671, 0.6666, 0.056], ["Ga", 0.8317, 0.9999, 0.0565], ["Ga", 0.6663, 0.1664, 0.0564], ["Ga", 0.8331, 0.5004, 0.0561], ["Ga", 0.0001, 0.8329, 0.0564], ["Ga", 0.9999, 0.3335, 0.0556], ["N", 0.0, 0.5, 0.0701], ["N", 0.1667, 0.8333, 0.0701], ["N", 0.0, 0.0, 0.0701], ["N", 0.1667, 0.3333, 0.0701], ["N", 0.3333, 0.6667, 0.0701], ["N", 0.3333, 0.1667, 0.0701], ["N", 0.5, 0.5, 0.0701], ["N", 0.6667, 0.8333, 0.0701], ["N", 0.5, 0.0, 0.0701], ["N", 0.6667, 0.3333, 0.0701], ["N", 0.8333, 0.6667, 0.0701], ["N", 0.8333, 0.1667, 0.0701], ["Ga", 0.0, 0.5, 0.1126], ["Ga", 0.1667, 0.8333, 0.1126], ["Ga", 0.0, 0.0, 0.1126], ["Ga", 0.1667, 0.3333, 0.1126], ["Ga", 0.3333, 0.6667, 0.1126], ["Ga", 0.3333, 0.1667, 0.1126], ["Ga", 0.5, 0.5, 0.1126], ["Ga", 0.6667, 0.8333, 0.1126], ["Ga", 0.5, 0.0, 0.1126], ["Ga", 0.6667, 0.3333, 0.1126], ["Ga", 0.8333, 0.6667, 0.1126], ["Ga", 0.8333, 0.1667, 0.1126], ["N", 0.1667, 0.6667, 0.1264], ["N", 0.3333, 1.0, 0.1264], ["N", 0.1667, 0.1667, 0.1264], ["N", 0.3333, 0.5, 0.1264], ["N", 0.5, 0.8333, 0.1264], ["N", 0.5, 0.3333, 0.1264], ["N", 0.6667, 0.6667, 0.1264], ["N", 0.8333, 1.0, 0.1264], ["N", 0.6667, 0.1667, 0.1264], ["N", 0.8333, 0.5, 0.1264], ["N", 0.0, 0.8333, 0.1264], ["N", 1.0, 0.3333, 0.1264], ["Ga", 0.1667, 0.6667, 0.1688], ["Ga", 0.3333, 1.0, 0.1688], ["Ga", 0.1667, 0.1667, 0.1688], ["Ga", 0.3333, 0.5, 0.1688], ["Ga", 0.5, 0.8333, 0.1688], ["Ga", 0.5, 0.3333, 0.1688], ["Ga", 0.6667, 0.6667, 0.1688], ["Ga", 0.8333, 1.0, 0.1688], ["Ga", 0.6667, 0.1667, 0.1688], ["Ga", 0.8333, 0.5, 0.1688], ["Ga", 0.0, 0.8333, 0.1688], ["Ga", 1.0, 0.3333, 0.1688], ["N", 0.0, 0.5, 0.1827], ["N", 0.1667, 0.8333, 0.1827], ["N", 0.0, 0.0, 0.1827], ["N", 0.1667, 0.3333, 0.1827], ["N", 0.3333, 0.6667, 0.1827], ["N", 0.3333, 0.1667, 0.1827], ["N", 0.5, 0.5, 0.1827], ["N", 0.6667, 0.8333, 0.1827], ["N", 0.5, 0.0, 0.1827], ["N", 0.6667, 0.3333, 0.1827], ["N", 0.8333, 0.6667, 0.1827], ["N", 0.8333, 0.1667, 0.1827], ["Ga", 0.0, 0.5, 0.2251], ["Ga", 0.1667, 0.8333, 0.2251], ["Ga", 0.0, 0.0, 0.2251], ["Ga", 0.1667, 0.3333, 0.2251], ["Ga", 0.3333, 0.6667, 0.2251], ["Ga", 0.3333, 0.1667, 0.2251], ["Ga", 0.5, 0.5, 0.2251], ["Ga", 0.6667, 0.8333, 0.2251], ["Ga", 0.5, 0.0, 0.2251], ["Ga", 0.6667, 0.3333, 0.2251], ["Ga", 0.8333, 0.6667, 0.2251], ["Ga", 0.8333, 0.1667, 0.2251], ["N", 0.1667, 0.6667, 0.239], ["N", 0.3333, 1.0, 0.239], ["N", 0.1667, 0.1667, 0.239], ["N", 0.3333, 0.5, 0.239], ["N", 0.5, 0.8333, 0.239], ["N", 0.5, 0.3333, 0.239], ["N", 0.6667, 0.6667, 0.239], ["N", 0.8333, 1.0, 0.239], ["N", 0.6667, 0.1667, 0.239], ["N", 0.8333, 0.5, 0.239], ["N", 0.0, 0.8333, 0.239], ["N", 1.0, 0.3333, 0.239], ["H", 0.3333, 1.0, 0.2611], ["H", 0.1667, 0.1667, 0.2611], ["H", 0.3333, 0.5, 0.2611], ["H", 0.5, 0.8333, 0.2611], ["H", 0.6667, 0.6667, 0.2611], ["H", 0.6667, 0.1667, 0.2611], ["H", 0.8333, 0.5, 0.2611], ["H", 0.0, 0.8333, 0.2611], ["H", 1.0, 0.3333, 0.2611], ["O", 0.1626, 0.3338, 0.9594], ["O", 0.9261, 0.609, 0.9012], ["O", 0.5188, 0.047, 0.6459], ["O", 0.6254, 0.2594, 0.8633], ["Ti", 0.2665, 0.0936, 0.9235], ["O", 0.6477, 0.7622, 0.6975], ["O", 0.9251, 0.4125, 0.8608], ["O", 0.904, 0.0673, 0.7979], ["Ti", 0.5445, 0.3782, 0.9335], ["Ti", 0.18, 0.1435, 0.6695], ["Ti", 0.8915, 0.979, 0.8309], ["O", 0.7594, 0.9892, 0.8557], ["O", 0.3677, 0.6953, 0.6948], ["Ta", 0.4129, 0.5787, 0.8747], ["Ta", 0.1911, 0.6442, 0.6751], ["O", 0.3605, 0.3003, 0.922], ["O", 0.8217, 0.2747, 0.7], ["O", 0.6474, 0.4669, 0.9041], ["O", 0.8729, 0.3406, 0.7628], ["O", 0.0511, 0.8709, 0.9243], ["O", 0.7751, 0.1977, 0.8132], ["O", 0.9716, 0.0127, 0.9641], ["O", 0.5042, 0.1928, 0.8045], ["O", 0.0546, 0.3474, 0.9002], ["Ta", 0.0799, 0.3843, 0.8578], ["O", 0.4795, 0.997, 0.85], ["O", 0.5799, 0.0058, 0.6972], ["O", 0.5028, 0.1928, 0.9185], ["O", 0.1941, 0.6859, 0.9187], ["O", 0.501, 0.0042, 0.9593], ["O", 0.5932, 0.6887, 0.902], ["O", 0.0718, 0.2632, 0.7592], ["Ti", 0.6698, 0.5996, 0.8271], ["O", 0.8664, 0.7006, 0.6473], ["O", 0.8019, 0.496, 0.7288], ["O", 0.4966, 0.5523, 0.6487], ["O", 0.9866, 0.533, 0.961], ["O", 0.3753, 0.6903, 0.9626], ["O", 0.1177, 0.2787, 0.6485], ["Ta", 0.5948, 0.6994, 0.7345], ["O", 0.7751, 0.7871, 0.8247], ["O", 0.0411, 0.4869, 0.6489], ["Ta", 0.647, 0.8951, 0.8875], ["Ta", 0.2068, 0.1735, 0.8499], ["O", 0.5734, 0.4956, 0.7953], ["O", 0.7962, 0.1653, 0.9608], ["O", 0.5009, 0.7683, 0.8621], ["Ti", 0.4545, 0.0751, 0.8838], ["O", 0.3327, 0.2813, 0.7558], ["O", 0.3211, 0.1255, 0.8746], ["O", 0.0662, 0.388, 0.8144], ["Ti", 0.8794, 0.6795, 0.7364], ["O", 0.6421, 0.3173, 0.9611], ["O", 0.2839, 0.108, 0.9614], ["Ta", 0.8892, 0.8709, 0.9387], ["O", 0.3462, 0.5244, 0.9153], ["O", 0.6344, 0.8541, 0.6441], ["O", 0.2427, 0.5632, 0.8591], ["Ta", 0.9928, 0.3037, 0.6772], ["O", 0.1085, 0.0256, 0.7422], ["Ta", 0.7957, 0.451, 0.8805], ["Ti", 0.5113, 0.9631, 0.7325], ["O", 0.1948, 0.8159, 0.963], ["O", 0.0342, 0.1914, 0.85], ["O", 0.0474, 0.76, 0.7529], ["O", 0.6339, 0.119, 0.7502], ["O", 0.147, 0.7784, 0.6466], ["O", 0.6773, 0.3312, 0.6477], ["Ti", 0.3485, 0.8293, 0.9382], ["O", 0.3042, 0.2487, 0.8169], ["O", 0.063, 0.9908, 0.84], ["O", 0.7851, 0.3244, 0.9122], ["O", 0.122, 0.1289, 0.912], ["O", 0.2955, 0.253, 0.703], ["O", 0.3268, 0.9515, 0.9105], ["Ti", 0.4686, 0.3264, 0.7222], ["O", 0.3377, 0.6837, 0.6437], ["O", 0.5683, 0.2548, 0.7014], ["O", 0.5164, 0.5315, 0.8505], ["O", 0.2616, 0.3543, 0.8722], ["Ta", 0.9474, 0.2578, 0.7877], ["O", 0.4875, 0.8162, 0.9191], ["Ti", 0.7386, 0.3078, 0.7359], ["O", 0.5709, 0.3189, 0.7545], ["Ta", 0.6089, 0.158, 0.8295], ["O", 0.1154, 0.4702, 0.697], ["O", 0.5037, 0.5085, 0.7247], ["O", 0.5207, 0.5114, 0.9586], ["Ta", 0.6467, 0.1804, 0.6714], ["O", 0.0382, 0.1853, 0.6992], ["Ta", 0.5085, 0.7083, 0.6662], ["Ti", 0.1608, 0.8969, 0.7259], ["O", 0.813, 0.9243, 0.9082], ["O", 0.929, 0.7832, 0.7043], ["Ta", 0.1889, 0.3244, 0.92], ["O", 0.3207, 0.1938, 0.646], ["O", 0.6808, 0.8018, 0.9591], ["O", 0.7534, 0.7297, 0.7535], ["O", 0.7669, 0.5335, 0.8463], ["Ta", 0.0386, 0.6809, 0.9353], ["Ti", 0.1538, 0.1957, 0.7343], ["Ti", 0.5098, 0.6709, 0.9389], ["O", 0.865, 0.7008, 0.9589], ["Ta", 0.6698, 0.1769, 0.9363], ["O", 0.5241, 0.8092, 0.749], ["Ti", 0.0176, 0.8188, 0.6677], ["Ti", 0.4564, 0.3141, 0.7857], ["O", 0.1313, 0.7381, 0.6989], ["O", 0.3387, 0.9558, 0.7351], ["O", 0.1711, 0.9884, 0.6887], ["O", 0.6255, 0.0537, 0.9014], ["O", 0.8244, 0.1897, 0.65], ["O", 0.0317, 0.9851, 0.6473]]}, "definitions": "The barrier for holes is the channel's valence edge less the insulator's, and that for electrons is the insulator's conduction edge less the channel's. By our own rule, the glass's valence edge passes over one filled level for every 20 anions, which in oxides usually puts it 0.2 to 0.7 eV under the highest, and with nitrogen can put it further. Its conduction edge passes over up to as many empty levels that are spread over fewer than ten atoms.", "notes_on_the_results": {"known_limit": "Against 12 measured cases on GaN and SiC, ten of this method's conduction edges were within about 0.8 eV, as often high as low. MgO's was about 3 eV too low, and that of an oxide of Al and Ti 1.5 eV too high. So a change in the barrier for electrons between insulators was no better than predicting none. "}, "run_times": ["r²SCAN and HSE06 on the channel's crystal (4 atoms): 11 s on 16 vCPUs (Intel Xeon).", "melt, quench and vibrations of the glass with PET-MAD, 6 runs (104 atoms): 1,567 to 2,513 s each on 4 vCPUs (AMD EPYC).", "r²SCAN relaxation of the glass in the DFT code, 6 runs (104 atoms): 155 to 322 s each on 16 vCPUs (AMD EPYC, Intel Xeon).", "levels of the glass in the DFT code, once with HSE06 and twice with dielectric-dependent PBE0, 6 runs (104 atoms): 269 to 443 s each on 16 vCPUs (AMD EPYC, Intel Xeon).", "melt and quench of the insulator on the channel with PET-MAD, 10 runs (281 atoms): 1,079 to 3,515 s each on 16 vCPUs (AMD EPYC).", "r²SCAN relaxation of the stack in the DFT code, 10 runs (371 atoms): 347 to 838 s each on 16 vCPUs (AMD EPYC, Intel Xeon)."]}